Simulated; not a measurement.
{"formula": "KSn(C2O4)F", "space_group": "P2_1/c", "property": "effective masses", "method": {"name": "r²SCAN+rVV10 without spin–orbit coupling or phonons, as the bare bands' conductivity masses, averaged over each edge's carriers at 300 K", "program": "The DFT code and BoltzTraP2 26.3.1"}, "notes": ["The layers lie in the bc plane.", "A carrier's mass is the harmonic mean over directions.", "The distance to the next band is the least at one k-point, among the states within 0.1 eV of the edge.", "Values are capped at 50 mₑ. A heavier mass is only rough, and the interpolation's noise can make it far too light.", "Coordinates of k are in the reciprocal axes of the conventional cell.", "The remaining notes are on the crystal's structure and ground state.", "The gap in r²SCAN+rVV10 is typically 20 to 30% too narrow, by our tests."], "caution": "Some of these results are doubtful; see the notes after them.", "structure": {"cell": {"a": 7.683, "b": 9.52, "c": 7.6, "beta": 112.05}, "sites": [["K", "4e", 0.1159, 0.3218, 0.416], ["Sn", "4e", 0.3512, 0.6839, 0.4534], ["C", "4e", 0.256, 0.517, 0.0513], ["C", "4e", 0.2929, 0.502, 0.8649], ["O", "4e", 0.2307, 0.0873, 0.6334], ["O", "4e", 0.2572, 0.6448, 0.1071], ["O", "4e", 0.3248, 0.1139, 0.3125], ["O", "4e", 0.2877, 0.6188, 0.7782], ["F", "4e", 0.0764, 0.627, 0.3664]], "relaxed_in": "r²SCAN+rVV10", "starting_structure": "a measured one from the Crystallography Open Database"}, "values": {"electron_mass_mₑ": 3.4, "electron_masses_by_direction_mₑ": {"along b": 2.4, "at 18° from c": 3.2, "at 18° from the normal to the bc plane": 6.6}, "electron_mass_within_layers_mₑ": 2.8, "electron_density_of_states_mass_mₑ": 4.9, "effective_density_of_conduction_states_at_300_K_per_cm3": 2.7e+20, "conduction_bottom_at": "near k = (0.53, 0, −0.45)", "distance_to_the_next_conduction_band_eV": 0.0, "hole_mass_mₑ": 2.3, "hole_masses_by_direction_mₑ": {"along b": 1.0, "along c": 3.1, "normal to the bc plane": "over 50"}, "hole_mass_within_layers_mₑ": 1.5, "hole_density_of_states_mass_mₑ": 4.6, "effective_density_of_valence_states_at_300_K_per_cm3": 2.5e+20, "valence_top_at": "Γ", "distance_to_the_next_valence_band_eV": 0.16}, "ground_state": {"method": "r²SCAN+rVV10", "program": "dft", "energy_above_hull_meV_per_atom": 126, "magnetic_order": "none"}, "notes_on_the_results": {"notes": ["Holes, whose edge lies at Γ: 1.03 mₑ along b, 3.07 along c and 300 normal to the bc plane, with a harmonic mean of 2.31. Within the layers the mass runs from 1.03 mₑ along b to 3.07 along c, with a harmonic mean of 1.54. Their density-of-states mass, with all bands and valleys, is 4.57 mₑ. At the edge's own wavevector, the next band lies 0.29 eV lower. Among the states within 0.1 eV of the edge, that vertical distance falls to about 0.16 eV.", "The remaining notes are on the crystal's structure and ground state.", "Its volume ends 7% smaller than in the measured structure from which it began. The calculation leaves out thermal and zero-point expansion."], "on_the_method": {"known_error": "We have no test on bands as narrow as its electrons', whose masses depend strongly on the functional, and whose real carriers often hop as small polarons, while in our tests the holes' masses of nine semiconductors were 13% off HSE06's."}}, "run_times": {"this_property": ["r²SCAN+rVV10 single point with band energies, 6 runs (36 atoms, 20 k-points): from 9 s (bands at 1 k-point) to 80 s (bands at 320 k-points) on 16 vCPUs (AMD EPYC), summing to 3.9 min.", "BoltzTraP2, band interpolation and Boltzmann transport (36 atoms, 7 bands, 535 irreducible k-points): 4 s on 4 vCPUs (AMD EPYC).", "Together these used 62 vCPU-minutes."]}}